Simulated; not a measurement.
{"formula": "Tl3U3VS8", "space_group": "R-3m", "property": "band gap", "method": {"name": "HSE06, without phonons or spin–orbit coupling", "program": "The DFT code, with its own PAW data", "known_error": "We have no test on such magnets, and in our tests on four magnetic dioxides of actinides HSE06 missed the measured gap by 0.3 eV on average."}, "notes": ["Spin–orbit coupling, which is left out, may narrow or close this gap.", "In our tests on 202 insulators with thallium, it took 0.15 eV off the gap in the median, and up to 1.0.", "HSE06 can open a false gap in a magnetic chalcogenide, pnictide or intermetallic compound of V, Cr, Fe, Co or Ni that is really a metal, or make a real gap far too wide: in one of our tests three times the measured one.", "HSE06 with spin–orbit coupling isn't set up here for magnets.", "The remaining notes are on the crystal's structure and ground state.", "A partly filled 5f shell has several states in r²SCAN, and a calculation can end in one that is up to 0.1 eV per atom above the lowest, with another gap and another ranking of the magnetic orders.", "The ground state's moments on uranium are the spins alone, without the orbital moments that spin–orbit coupling brings. The real moments on uranium, and their order, may be quite different, or they may vanish.", "r²SCAN puts the filled 5f levels of uranium too high and the empty ones too low, which can close a gap, and then makes its magnetic order unreliable.", "Without a U, r²SCAN+rVV10 can turn an insulating sulfide or selenide with moments into a metal, as r²SCAN did GaV₄S₈ in our tests, though most such metals had no gap in HSE06 either.", "r²SCAN+rVV10 can give a metal moments that are too large, or that the real one lacks, and can choose the wrong order."], "caution": "The crystal's structure or ground state is in some doubt; see the notes after the results.", "values": {"band_gap_eV": 0.56, "gap_type": null, "least_direct_gap_eV": null, "band_gap_with_spin_orbit_eV": null}, "structure": {"cell": {"a": 7.843, "c": 22.559}, "sites": [["Tl", "9d", 0.5, 0, 0.5], ["U", "9e", 0.5, 0, 0], ["V", "3a", 0, 0, 0], ["S", "6c", 0, 0, 0.2656], ["S", "18h", 0.1588, 0.8412, 0.0634]], "relaxed_in": "r²SCAN+rVV10", "starting_structure": "a calculated one from the Alexandria database"}, "ground_state": {"method": "r²SCAN+rVV10", "program": "dft", "energy_above_hull_meV_per_atom": 63, "band_gap_eV": 0.0, "band_gap_with_spin_orbit_eV": 0.0, "magnetic_order": "ferromagnetic", "kind_of_order_is_decided_in_this_method": false}, "notes_on_the_results": {"notes": ["By itself the majority spin has a gap of 0.56 eV, and the minority spin one of 2.88.", "The band edges were sought over the whole zone, but the least direct gap wasn't.", "HSE06's state is the lowest that the DFT code found in a search among other orbitals, spin states and valences, in the ground state's cell and magnetic order.", "It lies 16 meV per atom below the state that HSE06 reaches without a search, which has no gap.", "Atoms of U whose moments are alike in size in r²SCAN+rVV10, at about 2.17 μB, have from 2.10 to 2.50 μB in it.", "Its electrons have less symmetry than the structure, which wasn't relaxed in that state.", "A distortion would probably widen the gap.", "The search can miss a lower state, and doesn't try orders of the charges or orbitals that need a larger cell.", "The gap is from a k-mesh of 50 points, and changes by under 1% on one of 147.", "The structure was relaxed as a metal's, since r²SCAN+rVV10 leaves it no gap.", "The remaining notes are on the crystal's structure and ground state.", "The magnetic order is undecided, since the lowest states are too close to rank with confidence."]}, "run_times": {"this_property": ["HSE06 single point (15 atoms, 50 k-points, spin-polarised): 90 s on 16 vCPUs (Intel Xeon).", "HSE06 search for a lower state of the electrons (15 atoms, 50 k-points, spin-polarised): 34 min on 16 vCPUs (Intel Xeon).", "HSE06 single point with a search for the band edges (15 atoms, 50 k-points, spin-polarised): 88 s on 16 vCPUs (Intel Xeon).", "HSE06 single point with a search for the band edges, on a denser k-mesh (15 atoms, 147 k-points, spin-polarised): 4.6 min on 16 vCPUs (Intel Xeon).", "Together these used 11 vCPU-hours."]}}